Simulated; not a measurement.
{"formula": "YbRh", "space_group": "Pm-3m", "property": "surface energy and work function", "of": {"face": "(1 1 1)", "terminations": ["Rh, with Yb at 0.97 Å beneath it as cut", "Yb, with Rh at 0.97 Å beneath it as cut"]}, "method": {"name": "r²SCAN on a slab", "program": "dft"}, "notes": ["The cut breaks 30.7 Yb–Rh (2.91 Å), 15.3 Rh–Rh (3.36 Å) and 15.3 Yb–Yb (3.36 Å) bonds per nm², for the two new faces together.", "The slab's two sides differ, so its energy and stress are their means, and any pair of numbers is in the order of the terminations.", "The slab is bare and stoichiometric. A learned potential (PET-OMat) chose its cut and starting positions, from which r²SCAN relaxed it, with its middle held.", "The values leave out spin–orbit coupling.", "The remaining notes are on the crystal's structure and ground state.", "r²SCAN binds trivalent Yb too weakly, by about 0.6 eV for each Yb atom beyond its usual error, and divalent YbCl₂ by 0.4, in our tests against measurement. It also puts Yb's filled 4f levels too high, which narrows the gap of a compound of divalent Yb or closes it.", "r²SCAN can give a metal moments that are too large, or that the real one lacks, and can choose the wrong order."], "caution": "Some of these results are doubtful; see the notes after them.", "structure": {"cell": {"a": 3.361}, "sites": [["Yb", "1a", 0, 0, 0], ["Rh", "1b", 0.5, 0.5, 0.5]], "relaxed_in": "r²SCAN", "starting_structure": "a calculated one from the Materials Project", "slab": {"atoms": 14, "thickness_A": 13.6, "surface_cell": {"a": 4.75, "b": 4.75, "gamma": 60.0}}}, "values": {"mean_surface_energy_J_per_m2": null, "work_function_eV": null}, "ground_state": {"method": "r²SCAN", "program": "dft", "energy_above_hull_meV_per_atom": 0, "magnetic_order": "ferromagnetic"}, "notes_on_the_results": {"notes": ["Those differ slightly, which adds to the error of any difference between the runs, and can by itself fail a check.", "The slab, or the cell that it's set against, may not have kept the crystal's state of spins and orbitals. So its figures are unreliable, and none is given as a value."], "on_the_method": {"known_error": "None applies, since it gives no value."}}, "run_times": {"this_property": ["The learned potential PET-OMat, first guess at the structure, which DFT may not use (2 atoms): 7 s on 4 vCPUs (AMD EPYC).", "The learned potential PET-OMat, screening and relaxations of candidate slabs, 3 runs (at most 96 atoms): from 22 s (1 face) to 38 s (7 faces) on 16 vCPUs (AMD EPYC), summing to 83 s.", "r²SCAN relaxation in a fixed cell, 4 runs (spin-polarised, cell with vacuum): from 33 s (14 atoms, 88 k-points, 4 steps) to 2.2 min (28 atoms, 40 k-points, 5 steps) on 16 vCPUs (AMD EPYC), summing to 4.2 min.", "r²SCAN single point, 4 runs (spin-polarised, cell with vacuum): from 50 s (14 atoms, 204 k-points) to 2.4 min (28 atoms, 84 k-points) on 16 vCPUs (AMD EPYC), summing to 4.9 min.", "r²SCAN single point, 4 runs (spin-polarised): from 29 s (4 atoms, 2,880 k-points) to 2.7 min (4 atoms, 2,856 k-points) on 4 vCPUs (AMD EPYC), summing to 5.2 min.", "r²SCAN relaxation in a fixed cell (14 atoms, 64 k-points, spin-polarised, cell with vacuum, 5 steps): 22 min on 16 vCPUs (AMD EPYC).", "r²SCAN single point (14 atoms, 144 k-points, spin-polarised, cell with vacuum): 22 min on 16 vCPUs (AMD EPYC).", "Together these used 15 vCPU-hours.", "These runs were for 5 cuts of its faces together."]}}